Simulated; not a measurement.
{"title": "On NiF₂(110), one Ni atom takes 1 C₂H₅ in exchange for the surface's halide", "sort": "ligand exchange", "process": "A model of a step in thermal atomic layer etching. Materials and reagents are varied systematically, so this pair needn't be a known or workable etch.", "surface": "NiF₂(110). The reacting atom is one of the top Ni atoms, chosen for its low coordination. It starts with 5 F as neighbours, of which no F is terminal.", "notation": "Each energy is that of its equation's right side less the left, so it's negative where energy is released. What isn't in square brackets is a gas.", "series": [{"series": "On fluorides and fluorinated surfaces, a metal atom takes 1 C₂H₅ in exchange for the surface's halide", "what_changes": "the surface", "here": "NiF₂(110)"}, {"series": "On the (110) face of a rutile difluoride, a metal atom takes 1 C₂H₅ in exchange for the surface's halide", "what_changes": "the compound", "here": "NiF₂"}, {"series": "On NiF₂(110), one Ni atom takes 1 of an anionic ligand in exchange for the surface's halide", "what_changes": "the ligand", "here": "C₂H₅"}, {"series": "On NiF₂(110), one Ni atom takes one C₂H₅ after another", "what_changes": "their number", "here": 1}], "method": {"slab": "The slab was cut from the crystal, at r²SCAN+rVV10's lattice, as a stoichiometric and nonpolar one whose ending the learned potential PET-MAD chose. Both its sides were relaxed in r²SCAN+rVV10 before its lowest atoms were held. Its ions start in high spin, in an antiferromagnetic order. The searches for lower electronic states keep that order, and no Hubbard U is used. For this record DFT relaxed all but the 30 held atoms of the slab's 108 (Ni₃₆F₇₂), in a periodic cell of 11.26 by 11.26 Å at 109° (1.20 nm²) that is 30 Å high.", "dft": "Plane-wave PAW DFT in our DFT code, with a cutoff of 570 eV (around which the plane waves fade out), the Γ point alone, Gaussian smearing of 0.02 eV and a dipole correction. Each gas is one molecule in a box, at the same cutoff. Structures were converged on r²SCAN+rVV10's own forces, to 0.03 eV/Å unless a doubt says otherwise, by our optimiser, in which a learned potential only chooses the next point. Each energy is then a single point with a search for lower electronic states, magnetic ones included. The values in HSE06-D3(BJ), rev-vdW-DF2, RPBE and ωB97M-V are such single points on r²SCAN+rVV10's structures, and not those methods' own minima or saddles. RPBE has no dispersion term, so can put a state that dispersion binds, as it does a large adsorbed molecule, far too high.", "search": "Each changed surface was searched with the potential PET-MAD-S 1.6, learned from r²SCAN without spin, with D3(BJ) added, in 288 to 528 relaxations from random starts, short hot dynamics, ligands placed anew and hops of anions. That potential was shown Mg in place of Ni, and Zn for the reacting atom, and in a second search Ni itself there, for low spin. The lowest forms were then annealed and ranked again by a second learned potential, for further starts. Only forms in which every ligand is whole and bonded to the reacting atom, and no other metal atom has moved by over 1.6 Å, were counted. Those counts include a deeper search, from new starts and with more moves of anions, for the surface without its Ni atom and 2 F. The vacancy was also searched without the limit on moves. More starts were then made from these states' forms and their relatives' (with other ligands, or more or fewer, on this slab or a like one), and most were first relaxed and ranked with a second learned potential. Such a start led DFT to the given form of [the surface without its Ni atom and 2 F]. This record's counts and times leave out that ranking, and the starts that weren't kept. Molecules' shapes and spins were searched with the learned potential OrbMol-v2. DFT relaxed the lowest one or few of each, and its own lowest is given. A lower form may exist.", "crystal": "The bulk crystal is NiF₂ in the space group P4_2/mnm, relaxed in r²SCAN+rVV10, with a 5×5×7 mesh of k-points. It starts as an antiferromagnet, and its largest moment in μB ends at 1.8 in HSE06-D3(BJ), 1.6 in RPBE, 1.6 in rev-vdW-DF2, 1.7 in r²SCAN+rVV10 and 1.8 in ωB97M-V."}, "known_errors": ["This sort missed our check against the temperatures at which chlorosilanes and TiCl₄ begin to etch fluoride powders, which tests only an order. Over 17 cases, the energy of an atom's whole removal from one flat face in r²SCAN+rVV10 put 28 of 38 like pairs (74%) in the measured order, where the mark was 75% and chance gives 50%. Those cases rest on seven slabs, and no other ligand or sort of surface was tested.", "A search with twice the effort and another seed led DFT to a form of one of the changed surfaces over 0.1 eV lower in 11 of 46 repeated cases (by up to 1.33 eV). Those repeats were made without any deeper search. On halides, slabs with 1.5 to 2.1 times the atoms changed 12 cases' energies by 0.076 eV on average (2.1% of their mean size), and by at most 0.22. VASP, on the same structures and where it found the same total moments, changed 26 cases' energies by 0.035 eV on average (1.3% of their mean size), and by at most 0.18. A finer k-mesh changed 24 cases' energies by 0.007 eV on average (0.2% of their mean size), and by at most 0.08.", "With two or more ligands on the atom, one search alone can miss a far lower form. ", "Molecules and crystals passed our check of the changes between like cases, against measured or tabulated enthalpies, which include the vibrations that these energies lack. r²SCAN+rVV10's mean errors, with their shares of the enthalpies' mean size, were 0.17 eV (5%) for 19 sublimations of halides, 0.10 eV (9%) for 13 gaseous dimers and adducts, 0.31 eV (33%) for 9 gas reactions that each exchange two to four F for Cl (half of it from InF₃ alone) and 0.33 eV (35%) for 4 reactions that form gaseous acetylacetonates. In the first two groups its values mostly lie above the enthalpies. On r²SCAN+rVV10's structures the four shares were 4, 8, 50 and 52% in HSE06-D3(BJ); 11, 10, 39 and 46% in rev-vdW-DF2; 43, 42, 41 and 53% in RPBE; 4, 5, 35 and 24% in ωB97M-V.", "Energies are electronic ones, extrapolated to no smearing, with no zero-point, thermal or entropy terms and no spin–orbit coupling. They hold for this slab and coverage, and the slab's size wasn't varied for this case.", "These are differences between minima. No barrier was calculated, nor any decomposition of the ligands, and each gas is the one written molecule, though some would condense or form larger ones."], "values": [{"quantity": "energy to take up the last ligand from its acid", "definition": "[the starting surface] + C₂H₆ → [the surface with 1 C₂H₅ on its Ni atom and 1 F fewer] + HF", "eV": {"r²SCAN+rVV10": 2.26, "HSE06-D3(BJ)": 2.49, "rev-vdW-DF2": 1.38, "RPBE": 1.96}, "agreement": "The 3 methods with dispersion agree on the sign, and span 1.11 eV, or 49% of r²SCAN+rVV10's value. RPBE, without dispersion, has the same sign as r²SCAN+rVV10."}, {"quantity": "energy for the atom to leave with its ligands", "definition": "[the surface with 1 C₂H₅ on its Ni atom and 1 F fewer] → [the surface without its Ni atom and 2 F] + NiF(C₂H₅)", "eV": {"r²SCAN+rVV10": 4.4, "HSE06-D3(BJ)": 4.02, "rev-vdW-DF2": 3.18, "RPBE": 1.55}, "agreement": "The 3 methods with dispersion agree on the sign, and span 1.22 eV, or 28% of r²SCAN+rVV10's value. RPBE, without dispersion, has the same sign as r²SCAN+rVV10."}, {"quantity": "energy for the atom to leave as its plain halide", "definition": "[the starting surface] → [the surface without its Ni atom and 2 F] + NiF₂", "eV": {"r²SCAN+rVV10": 5.49, "HSE06-D3(BJ)": 5.05, "rev-vdW-DF2": 3.97, "RPBE": 2.62, "ωB97M-V": 5.47}, "agreement": "The 4 methods with dispersion agree on the sign, and span 1.52 eV, or 28% of r²SCAN+rVV10's value. RPBE, without dispersion, has the same sign as r²SCAN+rVV10."}, {"quantity": "energy of the whole removal from this site", "definition": "[the starting surface] + C₂H₆ → [the surface without its Ni atom and 2 F] + NiF(C₂H₅) + HF", "eV": {"r²SCAN+rVV10": 6.66, "HSE06-D3(BJ)": 6.52, "rev-vdW-DF2": 4.56, "RPBE": 3.52, "ωB97M-V": 6.98}, "agreement": "The 4 methods with dispersion agree on the sign, and span 2.42 eV, or 36% of r²SCAN+rVV10's value. RPBE, without dispersion, has the same sign as r²SCAN+rVV10."}, {"quantity": "energy of the vacancy's healing", "definition": "[the surface without its Ni atom and 2 F] → [the surface without its Ni atom and 2 F, with its other metal atoms free to change sites]", "eV": {"HSE06-D3(BJ)": -0.96, "rev-vdW-DF2": -0.67, "RPBE": -0.61, "ωB97M-V": -1.03}}, {"quantity": "energy of the whole removal from the bulk crystal", "definition": "[one Ni atom's share of the bulk crystal] + C₂H₆ → NiF(C₂H₅) + HF", "eV": {"r²SCAN+rVV10": 4.69, "HSE06-D3(BJ)": 4.7, "rev-vdW-DF2": 3.04, "RPBE": 2.42, "ωB97M-V": 4.98}, "agreement": "The 4 methods with dispersion agree on the sign, and span 1.94 eV, or 41% of r²SCAN+rVV10's value. RPBE, without dispersion, has the same sign as r²SCAN+rVV10."}, {"quantity": "energy to take up the last ligand from another reagent", "definition": "[the starting surface] + Zn(C₂H₅)₂ → [the surface with 1 C₂H₅ on its Ni atom and 1 F fewer] + ZnF(C₂H₅)", "eV": {"r²SCAN+rVV10": 0.94, "HSE06-D3(BJ)": 1.27, "rev-vdW-DF2": 0.12, "RPBE": 0.68}, "agreement": "The 3 methods with dispersion agree on the sign, and span 1.15 eV, or 122% of r²SCAN+rVV10's value. RPBE, without dispersion, has the same sign as r²SCAN+rVV10."}, {"quantity": "energy of the whole removal from this site by that reagent", "definition": "[the starting surface] + Zn(C₂H₅)₂ → [the surface without its Ni atom and 2 F] + NiF(C₂H₅) + ZnF(C₂H₅)", "eV": {"r²SCAN+rVV10": 5.34, "HSE06-D3(BJ)": 5.3, "rev-vdW-DF2": 3.3, "RPBE": 2.23, "ωB97M-V": 5.71}, "agreement": "The 4 methods with dispersion agree on the sign, and span 2.41 eV, or 45% of r²SCAN+rVV10's value. RPBE, without dispersion, has the same sign as r²SCAN+rVV10."}], "notes": ["For NiF(C₂H₅), a form whose total moment is 2 μB larger lies only 0.14 eV higher in r²SCAN+rVV10. The other methods didn't calculate it.", "The energies of leaving and removal are to the vacancy at the atom's own site. Adding the energy of healing gives them once its neighbours have moved.", "HSE06-D3(BJ)'s values are less sure, since the program warned of the surface without its Ni atom and 2 F (dispersion reference change)."], "states": {"about": "All of these are r²SCAN+rVV10's, unless a key names another method. An atom's number is its place in the cell, and a bonded neighbour is any atom within about 1.3 times the sum of the covalent radii. Atoms' moments are Hirshfeld's. A slab's gap and edges are those of the whole thin slab at its k-points, surface states and underside included, so they aren't the material's own. Where a molecule has no bound empty level, its LUMO is a state of its box. The dipole is the whole cell's, and is positive where its positive end is on top. Numbers differ from state to state. Positions are those of the reacting atom, its ligands and their bonded neighbours, or of the atoms around a vacancy, with the vacuum along +z.", "each": [{"state": "the starting surface", "formula": "Ni₃₆F₇₂", "bonded_neighbours_Å": {"Ni36": "F79 1.94, F92 1.97, F89 1.97, F96 1.97, F82 1.97"}, "bonds_that_tie_it_to_the_surface_Å": {"Ni36": [1.94, 1.97, 1.97, 1.97, 1.97]}, "bader_charges_e": {"Ni36": 1.47}, "moments_muB": {"cell": 0.0, "Ni36": 1.75, "sizes on the other Ni": "1.72 to 1.75"}, "gap_eV": {"r²SCAN+rVV10": 1.68, "HSE06-D3(BJ)": 4.32}, "band_edges_from_the_vacuum_eV": {"r²SCAN+rVV10": {"highest_filled": -7.09, "lowest_empty": -5.41}, "HSE06-D3(BJ)": {"highest_filled": -8.61, "lowest_empty": -4.3}}, "dipole_e_Å": 0.01, "positions_Å": "Ni36 -0.57 4.46 13.76; F79 -0.59 4.43 11.82; F82 -2.53 4.34 13.92; F89 1.39 4.58 13.86; F92 -1.09 6.36 13.86; F96 -0.04 2.57 13.92"}, {"state": "the surface with 1 C₂H₅ on its Ni atom and 1 F fewer", "formula": "Ni₃₆C₂H₅F₇₁", "other_starts_relaxed_by_dft_lie_higher_by_eV": [0.19, 0.4, 0.85, 0.89], "bonded_neighbours_Å": {"Ni36": "C108 2.00, F96 2.05, F82 2.05, F89 2.05, F92 2.06, F79 2.10"}, "bonds_that_tie_it_to_the_surface_Å": {"Ni36": [2.05, 2.05, 2.05, 2.06, 2.1]}, "ligands'_bonds_to_metal_atoms_Å": ["C₂H₅: C108–Ni36 2.00"], "rise_from_its_starting_place_Å": 0.18, "bader_charges_e": {"Ni36": 1.25, "C108": -0.19, "sum over the ligands": -0.26}, "moments_muB": {"cell": 0.0, "Ni36": 1.54, "sizes on the other Ni": "1.63 to 1.75"}, "gap_eV": {"r²SCAN+rVV10": 0.23, "HSE06-D3(BJ)": 1.6}, "band_edges_from_the_vacuum_eV": {"r²SCAN+rVV10": {"highest_filled": -5.28, "lowest_empty": -5.05}, "HSE06-D3(BJ)": {"highest_filled": -5.68, "lowest_empty": -4.08}}, "dipole_e_Å": 0.32, "positions_Å": "Ni36 -0.48 4.58 13.95; F79 -0.61 4.41 11.85; F82 -2.53 4.43 13.96; F89 1.54 4.65 13.60; F92 -1.07 6.52 13.61; F96 0.04 2.59 13.95; C108 -0.14 5.01 15.87; C109 0.68 6.24 16.04; H110 0.36 4.12 16.26; H111 -1.13 5.10 16.31; H112 1.05 6.71 15.03; H113 1.62 6.09 16.56; H114 0.14 7.08 16.49"}, {"state": "C₂H₆", "formula": "C₂H₆", "bonded_neighbours_Å": {"H1": "C2 1.09"}, "bader_charges_e": {"H1": -0.02, "C2": 0.06}}, {"state": "HF", "formula": "HF", "bonded_neighbours_Å": {"H1": "F2 0.92"}, "bader_charges_e": {"H1": 0.72, "F2": -0.72}}, {"state": "the surface without its Ni atom and 2 F", "formula": "Ni₃₅F₇₀", "other_starts_relaxed_by_dft_lie_higher_by_eV": [0.14, 0.14, 0.57], "bonded_neighbours_Å": {"F78": "Ni16 1.91, Ni18 1.91", "F91": "Ni27 1.89, Ni30 1.90", "F88": "Ni25 1.89, Ni35 1.90", "F81": "Ni21 1.89, Ni30 1.90", "F95": "Ni19 1.89, Ni35 1.90", "Ni27": "F91 1.89, F98 1.91, F92 1.96, F89 2.01, F90 2.06", "Ni25": "F88 1.89, F97 1.91, F86 1.96, F89 2.01, F87 2.06", "Ni21": "F81 1.89, F96 1.91, F83 1.96, F80 2.01, F82 2.06"}, "moments_muB": {"cell": -2.0, "sizes on the other Ni": "1.72 to 1.76"}, "gap_eV": {"r²SCAN+rVV10": 1.38, "HSE06-D3(BJ)": 4.0}, "dipole_e_Å": 0.45, "positions_Å": "Ni21 -3.81 2.78 13.78; Ni25 2.66 6.13 13.78; Ni27 -0.04 8.06 13.78; F78 -0.59 4.43 11.79; F81 -2.70 4.29 13.97; F88 1.55 4.61 13.94; F91 -1.11 6.51 13.94; F95 -0.04 2.39 13.97"}, {"state": "NiF(C₂H₅)", "formula": "NiC₂H₅F", "other_starts_relaxed_by_dft_lie_higher_by_eV": [0.14], "bonded_neighbours_Å": {"Ni1": "H8 1.58, F2 1.71, C3 1.83, C4 2.04"}, "bader_charges_e": {"Ni1": 0.68, "F2": -0.67, "C3": -0.09}, "homo_lumo_gap_eV": {"r²SCAN+rVV10": 2.0, "HSE06-D3(BJ)": 4.09}, "positions_Å": "Ni1 8.36 7.87 8.61; F2 7.65 6.51 9.37; C3 7.23 9.20 8.03; C4 8.58 9.67 7.68; H5 6.71 9.69 8.85; H6 6.58 8.86 7.23; H7 8.79 9.74 6.61; H8 9.42 8.88 8.01; H9 8.93 10.55 8.21"}, {"state": "NiF₂", "formula": "NiF₂", "bonded_neighbours_Å": {"Ni1": "F3 1.70, F2 1.70"}, "bader_charges_e": {"Ni1": 1.26, "F3": -0.63}, "moments_muB": {"molecule": 2.0, "Ni1": 1.64, "F2": 0.18, "F3": 0.18}}, {"state": "the surface without its Ni atom and 2 F, with its other metal atoms free to change sites", "formula": "Ni₃₅F₇₀", "other_starts_relaxed_by_dft_lie_higher_by_eV": [0.0], "bonded_neighbours_Å": {"Ni27": "F91 1.92, F78 1.94, F81 1.98, F99 1.99, F97 2.00", "F78": "Ni27 1.94, Ni16 2.00, Ni18 2.00", "F91": "Ni27 1.92, Ni30 1.92", "F81": "Ni30 1.97, Ni27 1.98, Ni21 2.00", "Ni35": "F74 1.94, F85 1.96, F99 1.96, F93 1.99, F97 1.99", "Ni19": "F95 1.92, F98 1.96, F80 2.02, F94 2.04, F64 2.05, F99 2.05", "Ni25": "F89 1.89, F88 1.92, F86 1.97, F87 2.02, F97 2.03", "F88": "Ni25 1.92, Ni23 1.96"}, "moments_muB": {"cell": -2.0, "sizes on the other Ni": "1.72 to 1.77"}, "gap_eV": {"r²SCAN+rVV10": 1.51, "HSE06-D3(BJ)": 4.19}, "dipole_e_Å": 0.5}, {"state": "Zn(C₂H₅)₂", "formula": "ZnC₄H₁₀", "bonded_neighbours_Å": {"Zn1": "C2 1.93, C9 1.93"}, "bader_charges_e": {"Zn1": 0.78, "C9": -0.31}}, {"state": "ZnF(C₂H₅)", "formula": "ZnC₂H₅F", "bonded_neighbours_Å": {"Zn1": "F2 1.74, C3 1.90"}, "bader_charges_e": {"Zn1": 0.99, "F2": -0.72, "C3": -0.27}}]}, "run_times": ["r²SCAN+rVV10 relaxation in our DFT code, with the learned potential PET-MAD choosing the steps, 14 runs (105 to 114 atoms): 235 to 1,086 s each on 16 vCPUs (AMD EPYC, AMD EPYC 9755, Intel Xeon).", "r²SCAN+rVV10 single point in our DFT code, with a search for lower electronic states, 14 runs (105 to 114 atoms): 150 to 755 s each on 16 vCPUs (AMD EPYC, AMD EPYC 9755, Intel Xeon).", "search for low forms with the learned potential PET-MAD and D3(BJ), 7 runs (105 to 114 atoms): 1,168 to 3,221 s each on 16 vCPUs (AMD EPYC, Intel Xeon).", "rev-vdW-DF2 single point in our DFT code, with a search for lower electronic states, 4 runs (105 to 114 atoms): 124 to 186 s each on 16 vCPUs (AMD EPYC, AMD EPYC 9755, Intel Xeon).", "RPBE single point in our DFT code, with a search for lower electronic states, 4 runs (105 to 114 atoms): 66 to 189 s each on 16 vCPUs (AMD EPYC 9755, AMD EPYC 9R45, Intel Xeon, Intel Xeon 6975P-C).", "HSE06-D3(BJ) single point in our DFT code, with a search for lower electronic states, 2 runs (105 to 108 atoms): 355 to 1,352 s each on 16 vCPUs (AMD EPYC, Intel Xeon).", "ωB97M-V single point in our DFT code, with a search for lower electronic states, 2 runs (105 to 108 atoms): 1,122 to 6,798 s each on 16 vCPUs (AMD EPYC, Intel Xeon).", "anneals by molecular dynamics, and relaxations with a learned potential, and not DFT, 3 runs (105 to 114 atoms): 107 to 120 s each on one shared H100.", "HSE06-D3(BJ) single point in our DFT code, with a search for lower electronic states, 2 runs (105 to 114 atoms): 24 to 29 s each on one H100.", "search for a molecule's low forms with the learned potential OrbMol-v2, 6 runs (2 to 15 atoms): 11 to 43 s each on 8 vCPUs (AMD EPYC, Intel Xeon).", "r²SCAN+rVV10 relaxation of a molecule in our DFT code, with the learned potential OrbMol-v2 choosing the steps, 7 runs (2 to 15 atoms): 12 to 517 s each on 16 vCPUs (AMD EPYC, Intel Xeon).", "r²SCAN+rVV10 single point of a molecule in our DFT code, with a search for lower electronic states, 7 runs (2 to 15 atoms): 32 to 202 s each on 8 vCPUs (AMD EPYC, AMD EPYC 9755).", "rev-vdW-DF2 single point of a molecule in our DFT code, with a search for lower electronic states, 6 runs (2 to 15 atoms): 18 to 45 s each on 8 vCPUs (AMD EPYC).", "RPBE single point of a molecule in our DFT code, with a search for lower electronic states, 6 runs (2 to 15 atoms): 9 to 43 s each on 8 vCPUs (AMD EPYC).", "HSE06-D3(BJ) single point of a molecule in our DFT code, with a search for lower electronic states, 3 runs (2 to 9 atoms): 19 to 142 s each on 8 vCPUs (AMD EPYC).", "ωB97M-V single point of a molecule in our DFT code, with a search for lower electronic states, 2 runs (2 to 8 atoms): 65 to 66 s each on 8 vCPUs (AMD EPYC).", "ωB97M-V single point in our DFT code, with a search for lower electronic states (105 atoms): 47 s on one H100.", "a run of our DFT code that needed more memory (9 atoms): 169 s on 8 vCPUs (AMD EPYC).", "ωB97M-V single point of a molecule in our DFT code, with a search for lower electronic states (9 atoms): 25 s on one H100.", "HSE06-D3(BJ) single point of a molecule in our DFT code, with a search for lower electronic states, 3 runs (3 to 15 atoms): 10 to 16 s each on one H200.", "ωB97M-V single point of a molecule in our DFT code, with a search for lower electronic states, 3 runs (3 to 15 atoms): 15 to 20 s each on one H200.", "r²SCAN+rVV10 single point of the bulk crystal in our DFT code, with a search for lower electronic states (6 atoms): 13 s on 16 vCPUs (Intel Xeon).", "rev-vdW-DF2 single point of the bulk crystal in our DFT code, with a search for lower electronic states (6 atoms): 5 s on 16 vCPUs (AMD EPYC).", "RPBE single point of the bulk crystal in our DFT code, with a search for lower electronic states (6 atoms): 11 s on 16 vCPUs (AMD EPYC).", "HSE06-D3(BJ) single point of the bulk crystal in our DFT code, with a search for lower electronic states (6 atoms): 12 s on one H100.", "ωB97M-V single point of the bulk crystal in our DFT code, with a search for lower electronic states (6 atoms): 13 s on one H100."]}